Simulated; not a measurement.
{"formula": "ScZrGe2", "space_group": "Amm2", "property": "relaxed structure and formation energy", "method": {"name": "r²SCAN", "program": "dft", "known_error": "On alloys and other crystals with few anions or none in our tests, it missed measured formation enthalpies by 0.05 eV per atom and volumes by 1.5% on average. Its competing phases and elements may have used one too. Put on one zero, their energies agreed within 0.13 meV per atom in nine of ten, but about one magnetic run in fifty ended in another state."}, "notes": ["A learned potential took the relaxation's first steps, and DFT finished it. No distortion of lower symmetry was looked for, except any that an order of spins or orbitals brings, so the crystal may be unstable against one.", "The hull is built from a list of measured and predicted phases of these elements, in the same method. Most of those were relaxed by a learned potential and then loosely by DFT, which in a few left the potential's cell as it was.", "In our tests the cohesive energies of 22 transition metals missed by 0.4 eV per atom on average, and a compound carries its elements' errors in proportion.", "The states at the Fermi level are averaged over about 0.1 eV.", "A label such as Ge1 counts that element's sites, in the structure's order.", "The formation energy is relative to hcp Sc (ferromagnetic in r²SCAN, unlike the real metal; the moments lower that metal by about 40 meV per Sc atom), ω-Zr (lower in r²SCAN than its usual form) and diamond Ge."], "structure": {"cell": {"a": 3.841, "b": 3.893, "c": 10.113}, "sites": [["Sc", "2a", 0, 0, 0], ["Zr", "2b", 0.5, 0, 0.2744], ["Ge", "2a", 0, 0, 0.7303], ["Ge", "2b", 0.5, 0, 0.5476]], "relaxed_in": "r²SCAN", "before_relaxation": {"source": "a calculated one from the Alexandria database", "space_group": "Amm2", "cell": {"a": 3.852, "b": 3.912, "c": 10.158}, "sites": [["Sc", "2a", 0, 0, 0], ["Zr", "2b", 0.5, 0, 0.2751], ["Ge", "2a", 0, 0, 0.7304], ["Ge", "2b", 0.5, 0, 0.5477]]}}, "values": {"formation_energy_eV_per_atom": -0.881, "energy_above_hull_meV_per_atom": 3, "cohesive_energy_eV_per_atom": 5.25, "band_gap_eV": 0.0, "states_at_fermi_level_per_eV_per_atom": 0.35, "unenhanced_sommerfeld_coefficient_mJ_per_K2_per_mol_of_atoms": 0.83, "density_g_per_cm3": 6.18, "volume_Å3_per_atom": 18.9, "magnetic_order": "none", "dimensions_of_bonding": 3, "is_polar": true, "nearest_neighbours_Å": {"Ge–Ge": 2.66, "Sc–Ge": 2.73, "Zr–Ge": 2.76}, "neighbours": {"Sc": "7 Ge (1 at 2.73, 4 at 2.78 and 2 at 3.04 Å) and 6 Zr (2 at 3.37 and 4 at 3.56 Å)", "Zr": "7 Ge (1 at 2.76, 4 at 2.77 and 2 at 3.01 Å) and 6 Sc (2 at 3.37 and 4 at 3.56 Å)", "Ge1": "2 Ge at 2.66 Å, 3 Sc (1 at 2.73 and 2 at 3.04 Å) and 4 Zr at 2.77 Å", "Ge2": "2 Ge at 2.66 Å, 3 Zr (1 at 2.76 and 2 at 3.01 Å) and 4 Sc at 2.78 Å"}, "shortest_distances_of_other_pairs_Å": {"Sc–Sc": 3.84, "Zr–Zr": 3.84}, "lowest_mixture_of_other_formulas": [{"formula": "ScGe", "space_group": "Cmcm", "share_of_atoms": 0.5, "formation_energy_eV_per_atom": -0.895, "structure_is_from": "the Materials Project"}, {"formula": "ZrGe", "space_group": "Pnma", "share_of_atoms": 0.5, "formation_energy_eV_per_atom": -0.875, "structure_is_from": "the Materials Project"}], "energy_above_that_mixture_meV_per_atom": 3}, "notes_on_the_results": {"notes": ["Another structure of this formula, one from Alexandria in space group P2/c, lies 1 meV per atom above the crystal, which counts as a tie, and has nearly the same volume.", "No lower state came from starting with parallel or opposed spins."]}, "run_times": {"relaxation_and_ground_state": ["The learned potential PET-MAD, first guess at the structure, which DFT may not use (4 atoms): 17 s on 4 vCPUs (AMD EPYC).", "r²SCAN single point, 11 runs: from 7 s (4 atoms, 400 k-points, light settings) to 32 s (8 atoms, 240 k-points, spin-polarised, light settings) on 4 vCPUs (AMD EPYC), summing to 3.0 min.", "r²SCAN relaxation (4 atoms, 480 k-points, 6 steps): 16 s on 4 vCPUs (AMD EPYC).", "r²SCAN relaxation (4 atoms, 2,880 k-points, 6 steps): 21 s on 16 vCPUs (AMD EPYC).", "r²SCAN single point with band energies (4 atoms, 576 k-points, bands at 462 k-points): 24 s on 4 vCPUs (AMD EPYC).", "Together these used 21 vCPU-minutes."]}}